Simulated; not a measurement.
{"formula": "RhPdGe", "space_group": "Pnma", "property": "electric field gradients and quadrupole couplings", "method": {"name": "r²SCAN", "program": "our DFT code", "known_error": "In our tests on 74 crystals, 83 quadrupole couplings of various elements lay typically 10% from the measured ones, and within 25% four times in five, though small ones can be far off."}, "notes": ["The gradients are for atoms at rest. Vzz is the tensor's principal value of largest size. A coupling is the size of eQVzz/h, for the isotope's tabulated quadrupole moment Q (Stone, IAEA, INDC(NDS)-0833, 2021).", "The gradient at Pd is what is left of large parts that cancel. In our repeats of gradients over 0.3 × 10²¹ V/m² that passed our other checks, our DFT code's and VASP's sizes differed by over a quarter at 3 of 36 sites of Pd and 12 of 55 of Pt."], "caution": "Some of these results are doubtful; see the notes after them.", "structure": {"cell": {"a": 5.972, "b": 3.961, "c": 7.42}, "sites": [["Rh", "4c", 0.1547, 0.25, 0.0678], ["Pd", "4c", 0.0344, 0.25, 0.6809], ["Ge", "4c", 0.2509, 0.25, 0.3838]], "relaxed_in": "r²SCAN", "starting_structure": "a guess, made by putting other elements into another crystal's structure, and relaxing or resizing it with learned potentials"}, "values": {"sites": {"Rh": {"Vzz_1e21_V_per_m2": 1.51, "asymmetry": 0.23}, "Pd": {"Vzz_1e21_V_per_m2": -1.58, "asymmetry": 0.07, "isotope": "105Pd", "quadrupole_coupling_size_MHz": 25.1, "highest_NQR_line_MHz": 7.53}, "Ge": {"Vzz_1e21_V_per_m2": -6.06, "asymmetry": 0.78, "Vzz_axis": "at 15° to its shortest bond (to Rh)", "isotope": "73Ge", "quadrupole_coupling_size_MHz": 28.7, "highest_NQR_line_MHz": 4.55}}}, "ground_state": {"method": "r²SCAN", "program": "our DFT code", "energy_above_hull_meV_per_atom": 0, "magnetic_order": "none"}, "notes_on_the_results": {"notes": ["By Löwdin's projections, Ge's p orbital along the axis of Vzz holds 0.95 electrons, and the two across it 0.91 each on average. These counts move charge from anions to cations, so they compare only between sites with like neighbours, and to about 0.03 electron. In our tests an imbalance of under 0.2 electron followed the gradient poorly.", "At Rh and Pd, a coarser mesh of k-points may change the gradient by up to a quarter, or by 0.04 × 10²¹ V/m² where it is small."]}, "run_times": {"this_property": ["Our DFT code, r²SCAN single point with electric field gradients, 2 runs (12 atoms): 12 s (540 k-points) and 22 s (1,056 k-points) on 16 vCPUs (AMD EPYC).", "Our DFT code, r²SCAN single point (12 atoms, 540 k-points): 17 s on 16 vCPUs (AMD EPYC).", "Together these used 14 vCPU-minutes."]}}